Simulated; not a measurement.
{"formula": "La2MgRh3As4", "space_group": "P-4m2", "property": "plasma frequency and Fermi velocity", "method": {"name": "r²SCAN", "program": "The DFT code and BoltzTraP2 26.3.1", "known_error": "In our tests on 28 metals, its plasma frequencies missed the measured ones by 13% in the median and were mostly too high, most of all in the magnets Fe and FeSn, at 1.7 and 2.6 times the measured."}, "notes": ["BoltzTraP2 interpolated the bands from 276 irreducible k-points. The sums over the Fermi surface are at 300 K, without spin–orbit coupling. The plasma frequency is Drude's, unscreened. All electrons are taken to have one mean free path λ, which isn't calculated. Correlations that make electrons heavier are left out."], "values": {"plasma_frequency_eV": 3.77, "rms_fermi_velocity_1e5_m_per_s": 5.33, "resistivity_times_mean_free_path_1e-16_ohm_m2": 19.6, "lowest_plasma_frequency_eV": 2.6, "highest_plasma_frequency_eV": 4.24, "resistivity_times_mean_free_path_along_best_axis_1e-16_ohm_m2": 16.2, "resistivity_times_mean_free_path_along_worst_axis_1e-16_ohm_m2": 34.2}, "structure": {"cell": {"a": 4.338, "c": 10.309}, "sites": [["La", "2g", 0, 0.5, 0.2646], ["Mg", "1a", 0, 0, 0], ["Rh", "1b", 0.5, 0.5, 0], ["Rh", "2g", 0, 0.5, 0.6122], ["As", "1c", 0.5, 0.5, 0.5], ["As", "1d", 0, 0, 0.5], ["As", "2g", 0, 0.5, 0.8541]], "relaxed_in": "r²SCAN", "starting_structure": "a calculated one from the Alexandria database"}, "ground_state": {"method": "r²SCAN", "program": "dft", "energy_above_hull_meV_per_atom": 74, "magnetic_order": "none"}, "notes_on_the_results": {"notes": ["The plasma frequency is 4.24 eV in the ab plane and 2.60 along c, with a root mean square of 3.77. On their own k-mesh, these sums have 0.37 states per eV and atom at the Fermi level.", "The resistivity times λ is 16.2 × 10⁻¹⁶ Ω m² in the ab plane and 34.2 along c, with a harmonic mean of 19.6."]}, "run_times": {"this_property": ["r²SCAN single point with band energies (10 atoms, 256 k-points, bands at 50 k-points): 25 s on 4 vCPUs (AMD EPYC).", "r²SCAN single point with band energies, 4 runs (10 atoms, 256 k-points): from 13 s (bands at 115 k-points) to 30 s (bands at 320 k-points) on 16 vCPUs (AMD EPYC), summing to 93 s.", "BoltzTraP2, band interpolation and Boltzmann transport, 3 runs (10 atoms, 5 bands): from 4 s (276 irreducible k-points) to 5 s (115 irreducible k-points) on 4 vCPUs (AMD EPYC), summing to 14 s.", "Together these used 27 vCPU-minutes."]}}